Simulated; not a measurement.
{"formula": "Ca3MgSi2O8", "space_group": "P2_1/c", "property": "surface energy and band edges", "of": {"face": "(1 0 0)", "termination": "O (out of CaO2), with CaO (out of CaO2) at 1.21 Å and Si at 1.42 Å beneath it as cut"}, "method": {"name": "r²SCAN on a slab, with HSE06 for the band edges that are marked so", "program": "dft", "known_error": "In our tests on ten faces, ionisation energies were on average 0.4 eV off in HSE06 and 0.8 in r²SCAN, and up to 1.1 and 1.7 too low (MgO), and seven faces' affinities 0.3 and 0.4 eV off on average, and up to 0.9 and 1.2; the surface energy is untested."}, "notes": ["The band edges are the crystal's own, and leave out the face's states in the gap.", "The cut isn't flat, but goes round some atoms.", "The cut breaks 34.2 Ca–O (2.51 to 2.80 Å) and 5.7 Mg–O (2.09 Å) bonds per nm², for the two new faces together.", "The slab is bare and stoichiometric. A learned potential (PET-OMat) chose its cut and starting positions, from which r²SCAN relaxed it, with its middle held. A reconstruction may have been missed.", "The remaining notes are on the crystal's structure and ground state.", "The gap in r²SCAN is typically 20 to 30% too narrow, by our tests."], "caution": "Some of these results are doubtful; see the notes after them.", "values": {"surface_energy_J_per_m2": 1.19, "ionisation_energy_eV": 7.6, "electron_affinity_eV": 1.77, "ionisation_energy_hse06_eV": 8.38, "electron_affinity_hse06_eV": 1.58, "gap_at_face_eV": 3.85, "filled_surface_states_above_valence_top_eV": 1.03, "empty_surface_states_below_conduction_bottom_eV": 0.94, "tensile_surface_stress_averaged_over_directions_N_per_m": 1.0, "outer_atoms_move_out_from_slab_middle_A": {"O": -0.39}}, "structure": {"cell": {"a": 9.345, "b": 5.294, "c": 13.258, "beta": 92.33}, "sites": [["Ca", "4e", 0.0738, 0.2286, 0.4204], ["Ca", "4e", 0.2195, 0.6766, 0.2577], ["Ca", "4e", 0.424, 0.2391, 0.0979], ["Mg", "4e", 0.2539, 0.7416, 0.5048], ["Si", "4e", 0.0938, 0.2263, 0.1418], ["Si", "4e", 0.3973, 0.2281, 0.3679], ["O", "4e", 0.0588, 0.7025, 0.4235], ["O", "4e", 0.067, 0.1902, 0.7559], ["O", "4e", 0.1747, 0.0415, 0.5842], ["O", "4e", 0.1866, 0.5286, 0.6278], ["O", "4e", 0.3022, 0.086, 0.938], ["O", "4e", 0.3232, 0.5519, 0.8747], ["O", "4e", 0.402, 0.1373, 0.7592], ["O", "4e", 0.447, 0.7121, 0.0725]], "relaxed_in": "r²SCAN", "starting_structure": "a measured one from the Crystallography Open Database", "slab": {"atoms": 168, "thickness_A": 28.0, "surface_cell": {"a": 5.29, "b": 13.26, "gamma": 90.0}}}, "ground_state": {"method": "r²SCAN", "program": "dft", "energy_above_hull_meV_per_atom": 17, "magnetic_order": "none"}, "notes_on_the_results": {"notes": ["The surface stress isn't converged with thickness: a thinner slab gives 0.3 N/m."]}, "run_times": {"this_property": ["The learned potential PET-OMat, first guess at the structure, which DFT may not use (56 atoms): 19 s on 4 vCPUs (AMD EPYC).", "The learned potential PET-OMat, screening and relaxations of candidate slabs, 4 runs: from 5.1 min (at most 128 atoms, 1 face) to 21 min (at most 200 atoms, 6 faces) on 16 vCPUs (AMD EPYC), summing to 44 min.", "r²SCAN relaxation in a fixed cell, 6 runs (cell with vacuum): from 44 s (56 atoms, 8 k-points, 9 steps) to 2.6 min (168 atoms, 8 k-points, 8 steps) on 16 vCPUs (AMD EPYC), summing to 8.8 min.", "r²SCAN single point, 12 runs: from 11 s (56 atoms, 32 k-points) to 1.7 min (168 atoms, 8 k-points, cell with vacuum) on 16 vCPUs (AMD EPYC), summing to 8.5 min.", "r²SCAN single point with band energies, 4 runs: from 11 s (56 atoms, 18 k-points, bands at 1 k-point) to 4.4 min (168 atoms, 8 k-points, bands at 22 k-points, cell with vacuum) on 16 vCPUs (AMD EPYC), summing to 11 min.", "r²SCAN single point with band energies (56 atoms, 8 k-points, bands at 1 k-point): 22 s on 4 vCPUs (AMD EPYC).", "HSE06 single point with band energies (56 atoms, 8 k-points, bands at 1 k-point): 26 s on 32 vCPUs (AMD EPYC).", "HSE06 single point, 3 runs (cell with vacuum): from 81 s (56 atoms, 6 k-points) to 2.4 min (112 atoms, 3 k-points) on 16 vCPUs (AMD EPYC), summing to 5.7 min.", "Together these used 21 vCPU-hours.", "These runs were for 3 cuts of its faces together."]}}